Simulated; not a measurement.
{"formula": "Bi2FeO6", "space_group": "P321", "property": "electric field gradients and quadrupole couplings", "method": {"name": "r²SCAN+U (U = 2.5 eV on Fe)", "program": "dft", "known_error": "In our tests on 74 crystals, none a known magnet or with a U, 83 quadrupole couplings lay typically 10% from the measured ones, but small ones can be far off, and in four salts with nearly degenerate d orbitals Fe's Mössbauer splittings were mostly 1.6 to 3 times too large."}, "notes": ["The gradients are for atoms at rest. Vzz is the tensor's principal value of largest size. A coupling is the size of eQVzz/h, for the isotope's tabulated quadrupole moment Q (Stone, IAEA, INDC(NDS)-0833, 2021, and for Bi arXiv:2503.19488). A site's number counts its element's sites in the structure's order. The gradients are calculated with harder PAW data than usual, which can change the gradients at elements other than Bi by about a tenth.", "Spin–orbit coupling is left out, which can move the gradients at and beside Bi. In our tests it moved some heavy elements' by next to nothing, and Bi's in Bi₂Se₃ by over half.", "The gradients are those of the magnetic state, whose order, uneven filling of the orbitals or slight distortion can give a site a gradient or an asymmetry that the structure's symmetry forbids. Where it makes a site's atoms differ, the largest is given. An NQR line leaves out the hyperfine field of that order, which would split it.", "The remaining notes are on the crystal's structure and ground state.", "r²SCAN+U can choose the wrong magnetic order, or give one to a crystal that really has none."], "caution": "Some of these results are doubtful; see the notes after them.", "structure": {"cell": {"a": 9.051, "c": 4.917}, "sites": [["Bi", "3e", 0.3703, 0, 0], ["Bi", "3f", 0.7042, 0, 0.5], ["Fe", "1a", 0, 0, 0], ["Fe", "2d", "1/3", "2/3", 0.4985], ["O", "6g", 0.0906, 0.2103, 0.2286], ["O", "6g", 0.1237, 0.5904, 0.2758], ["O", "6g", 0.2256, 0.4521, 0.7241]], "relaxed_in": "r²SCAN+U (U = 2.5 eV on Fe)", "starting_structure": "a calculated one from the Alexandria database"}, "values": {"sites": {"Bi1": {"Vzz_1e21_V_per_m2": 6.91, "asymmetry": 0.79, "Vzz_axis": "at right angles to c", "isotope": "209Bi", "quadrupole_coupling_size_MHz": 70.5, "highest_NQR_line_MHz": 11.1}, "Bi2": {"Vzz_1e21_V_per_m2": -8.51, "asymmetry": 0.46, "Vzz_axis": "at 47° to its shortest bond (to O)", "isotope": "209Bi", "quadrupole_coupling_size_MHz": 86.8, "highest_NQR_line_MHz": 14.2}, "Fe1": {"Vzz_1e21_V_per_m2": 0.15, "asymmetry": 0.0}, "Fe2": {"Vzz_1e21_V_per_m2": 1.98, "asymmetry": 0.0}, "O1": {"Vzz_1e21_V_per_m2": 11.3, "asymmetry": 0.89, "isotope": "17O", "quadrupole_coupling_size_MHz": 7.02, "highest_NQR_line_MHz": 1.89}, "O2": {"Vzz_1e21_V_per_m2": -11.0, "asymmetry": 0.77, "isotope": "17O", "quadrupole_coupling_size_MHz": 6.79, "highest_NQR_line_MHz": 1.86}, "O3": {"Vzz_1e21_V_per_m2": -10.9, "asymmetry": 0.82, "isotope": "17O", "quadrupole_coupling_size_MHz": 6.76, "highest_NQR_line_MHz": 1.84}}}, "ground_state": {"method": "r²SCAN+U", "program": "dft", "energy_above_hull_meV_per_atom": 42, "magnetic_order": "ferromagnetic"}, "notes_on_the_results": {"notes": ["By Löwdin's projections, Bi1's p orbital along the axis of Vzz holds 0.51 electrons, and the two across it 0.53 each on average; Bi2's p orbital along the axis of Vzz holds 0.56 electrons, and the two across it 0.55 each on average. These counts move charge from anions to cations, so they compare only between sites with like neighbours, and to about 0.03 electron. So small an imbalance says little about the gradient.", "At Fe1, Fe2, O1, O2 and O3, a coarser mesh of k-points may change the gradient by up to a quarter, or by 0.04 × 10²¹ V/m² where it is small.", "Where the asymmetry is near 1, Vzz's sign and axis say little.", "The remaining notes are on the crystal's structure and ground state.", "The electrons with a U may settle in several states, and this is the lowest that a search found in this cell.", "The crystal comes out as a metal with its U, which suits insulators: a U favours moments, and an order of charges or orbitals that would open a gap can be missed."]}, "run_times": {"this_property": ["r²SCAN+U single point with electric field gradients, 2 runs (27 atoms, spin-polarised, 800 eV cutoff): 1.8 min (243 k-points) and 5.8 min (288 k-points) on 16 vCPUs.", "r²SCAN+U single point (27 atoms, 288 k-points, spin-polarised): 94 s on 16 vCPUs (AMD EPYC).", "Together these used 2.4 vCPU-hours."]}}